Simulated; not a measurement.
{"formula": "Sc4FeCu", "space_group": "P4/mmm", "property": "Bader charges", "method": {"name": "r²SCAN, with Bader's analysis of the density", "program": "our DFT code", "known_error": "In our tests on over 100 crystals, our DFT code's and VASP's mean charges of an element differed by 0.01 e in the median, and by about 0.3 e at most, in perchlorates, where our DFT code's match a calculation with all the electrons."}, "notes": ["Sites are numbered by element in the order of the structure's list, and are given only where an element's atoms differ by 0.05 e or more.", "A Bader charge is not an oxidation state: in a salt it's usually smaller, and in an alloy it also counts how the atoms share the space.", "Our own script averages the atoms' charges, and gives any maximum of the density on a bond between two like atoms of a non-metal or metalloid to those atoms.", "Electrons between the atoms, as in an electride, count as an atom's unless the density has a maximum there.", "The remaining notes are on the crystal's structure and ground state.", "r²SCAN puts the magnetic metals Cr, Fe and Co too low in energy beside many of their compounds, so one that has been made can seem unstable, most of all where that element is among its competing phases.", "r²SCAN can give a metal moments that are too large, or that the real one lacks, and can choose the wrong order."], "values": {"mean_charges_e": {"Sc": 1.1, "Fe": -2.17, "Cu": -2.23}, "charges_of_unlike_sites_e": {"Sc1": 1.05, "Sc2": 1.15}, "mean_basin_volumes_Å3": {"Sc": 15.6, "Fe": 28.4, "Cu": 28.5}}, "structure": {"cell": {"a": 3.212, "c": 11.539}, "sites": [["Sc", "2g", 0, 0, 0.3615], ["Sc", "2h", 0.5, 0.5, 0.1343], ["Fe", "1a", 0, 0, 0], ["Cu", "1d", 0.5, 0.5, 0.5]], "relaxed_in": "r²SCAN", "starting_structure": "a calculated one from the Alexandria database"}, "ground_state": {"method": "r²SCAN", "program": "our DFT code", "energy_above_hull_meV_per_atom": 96, "magnetic_order": "antiferromagnetic"}, "run_times": {"this_property": ["Our DFT code, r²SCAN single point with Bader charges (12 atoms, 484 k-points, spin-polarised): 42 s on 16 vCPUs (AMD EPYC)."]}}